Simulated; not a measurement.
{"formula": "CdO", "space_group": "P6_3mc", "property": "electric field gradients and quadrupole couplings", "method": {"name": "r²SCAN", "program": "dft", "known_error": "In our tests on 74 crystals, 83 quadrupole couplings of various elements lay typically 10% from the measured ones, and within 25% four times in five, though small ones can be far off."}, "notes": ["The gradients are for atoms at rest. Vzz is the tensor's principal value of largest size. A coupling is the size of eQVzz/h, for the isotope's tabulated quadrupole moment Q (Stone, IAEA, INDC(NDS)-0833, 2021).", "The remaining notes are on the crystal's structure and ground state.", "The gap of an oxide of Zn, Cd, In or tetravalent Sn in r²SCAN is often half the real one."], "caution": "The crystal's structure or ground state is in some doubt; see the notes after the results.", "values": {"sites": {"Cd": {"Vzz_1e21_V_per_m2": 2.99, "asymmetry": 0.0}, "O": {"Vzz_1e21_V_per_m2": -1.05, "asymmetry": 0.0, "Vzz_axis": "along c (towards a neighbouring Cd)", "isotope": "17O", "quadrupole_coupling_size_MHz": 0.647, "highest_NQR_line_MHz": 0.194}}}, "structure": {"cell": {"a": 3.651, "c": 5.63}, "sites": [["Cd", "2b", "1/3", "2/3", 0], ["O", "2b", "1/3", "2/3", 0.3943]], "relaxed_in": "r²SCAN", "starting_structure": "a calculated one from the Alexandria database"}, "ground_state": {"method": "r²SCAN", "program": "dft", "energy_above_hull_meV_per_atom": 78, "magnetic_order": "none"}, "notes_on_the_results": {"notes": ["By Löwdin's projections, O's p orbital along the axis of Vzz holds 1.79 electrons, and the two across it 1.77 each on average. These counts move charge from anions to cations, so they compare only between sites with like neighbours, and to about 0.03 electron. In our tests an imbalance of under 0.2 electron followed the gradient poorly.", "The remaining notes are on the crystal's structure and ground state.", "Started from a learned potential's guess instead, DFT relaxes the crystal into another form, with space group P6_3/mmc and 15.32 Å³ per atom, which is 30 meV per atom lower.", "The crystal lies 78 meV per atom above another structure of this formula, a measured one (COD 9006671) in space group Fm-3m."]}, "run_times": {"this_property": ["r²SCAN single point with electric field gradients (4 atoms, 700 k-points): 7 s on 4 vCPUs (Intel Xeon).", "r²SCAN single point (4 atoms, 700 k-points): 8 s on 4 vCPUs (Intel Xeon).", "Together these used 60 vCPU-seconds."]}}